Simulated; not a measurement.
{"series": "A radical breaks one of a surface atom's bonds (the etchant: H; the surface: Si(100)-(2×1), with one H on each dimer atom; the site: 1; the atom's end groups: H; the atom's bonds to the solid: 3; the atom that the radical attacks: the reacting one; the dopant: P; the kind of bond: one to the solid)", "what_changes": "the bond", "about": "These values are gathered from the members' own records, and the series may have further members that aren't given here. A pair of members is compared in the methods that have both. The methods disagree on it if two put it in opposite orders, each by more than any stated margin, and it's otherwise too close to tell if one is within that margin. Signs are counted likewise. A percentage is null where the mean size is within the margin. Agreement between methods doesn't show that they're right.", "quantities": [{"quantity": "the reaction energy, in eV", "methods_and_checks": ["Plane-wave PAW DFT on slabs in VASP 6.6.1, with no zero-point terms. A learned potential proposed the structures, r²SCAN+rVV10 converged them, and any other method is a single point on those. For five abstractions of H from silanes and germane by H or Br atoms in the gas, whose measured activation energies are 0.03 to 0.22 eV, r²SCAN+rVV10 and HSE06-D3(BJ) gave no barrier, and CCSD(T) on r²SCAN+rVV10's paths was 67% too low, so all missed our mark. The highest step of one atom's removal didn't predict the measured activation energies of eight whole etches of Si and SiO₂, and missed our mark. Three of those, all by halogens or their atoms, had a stage for which no path to a stable product was found, and the other five were off by 0.8 eV on average (about 80%). These checks, and any counts of repeated searches, are from calculations in our DFT code, another code. The quickest 26 of 28 steps that were searched afresh in both codes had the same sort of outcome, though in one a search found only a part of the path. Their r²SCAN+rVV10 barriers and other energies differed by a mean 0.018 eV (under 2%), and by at most 0.05 eV but for two reaction energies (0.13 and 0.28 eV), whose searches probably found different products. The other 2 weren't compared. RPBE has no dispersion term, so can put a state that dispersion binds, as it does a large adsorbed molecule, far too high. The methods' agreement is therefore also counted without it."], "members": [{"member": "to *Si (a back bond)", "note": "Its own record lists a doubt.", "r²SCAN+rVV10": -1.77, "HSE06-D3(BJ)": -1.78, "rev-vdW-DF2": -1.94, "RPBE": -1.77}, {"member": "to *SiH (a dimer bond)", "note": "Its own record lists a doubt. It's to the lowest product found. The path's own is -1.84 eV in r²SCAN+rVV10.", "r²SCAN+rVV10": -1.91, "HSE06-D3(BJ)": -1.86, "rev-vdW-DF2": -2.08, "RPBE": -1.82}], "agreement": {"margin": 0.03, "all methods but RPBE": {"on_each_member's_sign": {"agree": 2, "disagree": 0}, "on_each_pair's_order": {"agree": 1, "disagree": 0}}, "all methods": {"on_each_member's_sign": {"agree": 2, "disagree": 0}, "on_each_pair's_order": {"agree": 1, "disagree": 0}}, "HSE06-D3(BJ) against r²SCAN+rVV10": {"on_each_member's_sign": {"agree": 2, "disagree": 0}, "on_each_pair's_order": {"agree": 1, "disagree": 0}, "mean_difference": 0.02, "mean_absolute_difference_as_percent_of_the_mean_size": 1.6, "mean_absolute_difference_in_changes_between_members_as_percent_of_their_mean_size": 42.9}, "rev-vdW-DF2 against r²SCAN+rVV10": {"on_each_member's_sign": {"agree": 2, "disagree": 0}, "on_each_pair's_order": {"agree": 1, "disagree": 0}, "mean_difference": -0.17, "mean_absolute_difference_as_percent_of_the_mean_size": 9.2, "mean_absolute_difference_in_changes_between_members_as_percent_of_their_mean_size": 0.0}, "RPBE against r²SCAN+rVV10": {"on_each_member's_sign": {"agree": 2, "disagree": 0}, "on_each_pair's_order": {"agree": 1, "disagree": 0}, "mean_difference": 0.045, "mean_absolute_difference_as_percent_of_the_mean_size": 2.4, "mean_absolute_difference_in_changes_between_members_as_percent_of_their_mean_size": 64.3}}}]}